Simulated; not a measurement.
{"formula": "Cu6SnWS8", "space_group": "F-43m", "property": "surface energy and band edges", "of": {"face": "(3 1 1)", "terminations": ["half a plane of S, with 3 Cu (out of Cu3Sn) at 0.36 Å and W at 1.18 Å beneath it as cut", "Sn (out of Cu3Sn), with half a plane of S at 0.45 Å and 3 Cu at 1.63 Å beneath it as cut"]}, "method": {"name": "r²SCAN on a slab", "program": "dft"}, "notes": ["The cut isn't flat, but goes round some atoms.", "The cut breaks 7.2 Cu–S (2.30 to 2.32 Å) and 2.1 Sn–S (2.44 Å) bonds per nm², besides 2.1 Cu–W (2.72 Å) contacts, for the two new faces together.", "The slab's two sides differ, so its energy and stress are their means, and any pair of numbers is in the order of the terminations.", "The slab is bare and stoichiometric. A learned potential (PET-OMat) chose its cut.", "The values leave out spin–orbit coupling.", "The remaining notes are on the crystal's structure and ground state.", "r²SCAN puts Cu's and Ag's filled d levels too high, so such a compound's gap is typically 0.6 to 1.1 eV too narrow, and can close."], "caution": "Some of these results are doubtful; see the notes after them.", "values": {"mean_surface_energy_J_per_m2": null, "ionisation_energy_eV": null, "electron_affinity_eV": null}, "structure": {"cell": {"a": 10.808}, "sites": [["Cu", "24f", 0.2515, 0, 0], ["Sn", "4c", 0.25, 0.25, 0.25], ["W", "4a", 0, 0, 0], ["S", "16e", 0.3803, 0.3803, 0.3803], ["S", "16e", 0.8795, 0.8795, 0.8795]], "relaxed_in": "r²SCAN", "starting_structure": "a calculated one from the Materials Cloud three-dimensional crystals database, as copied in the data set Massive Atomic Diversity", "slab": {"atoms": 96, "thickness_A": 19.6, "surface_cell": {"a": 7.64, "b": 13.24, "gamma": 106.8}}}, "ground_state": {"method": "r²SCAN", "program": "dft", "energy_above_hull_meV_per_atom": 0, "magnetic_order": "none"}, "notes_on_the_results": {"notes": ["As cut, the slab has an electric field inside, from a polar cut or from charge that passes between its sides, and it wasn't relaxed. Another termination of this face needn't have one. Such a field tilts a slab's levels, and makes its energy depend on its thickness. So its figures are unreliable, and none is given as a value.", "The remaining notes are on the crystal's structure and ground state.", "Learned potentials relaxed some other structures of this formula and put them higher, and DFT didn't calculate them, so one may still be lower."], "on_the_method": {"known_error": "None applies, since it gives no value."}}, "run_times": {"this_property": ["The learned potential PET-OMat, first guess at the structure, which DFT may not use (16 atoms): 10 s on 4 vCPUs (AMD EPYC).", "The learned potential PET-OMat, screening and relaxations of candidate slabs, 5 runs (at most 128 atoms): from 75 s (1 face) to 5.2 min (7 faces) on 16 vCPUs, summing to 17 min.", "r²SCAN relaxation in a fixed cell, 2 runs (9 k-points, cell with vacuum, 5 steps): 72 s (48 atoms) and 2.7 min (80 atoms) on 16 vCPUs (Intel Xeon).", "r²SCAN single point, 19 runs: from 14 s (48 atoms, 6 k-points, cell with vacuum) to 16 min (128 atoms, 32 k-points, cell with vacuum) on 16 vCPUs, summing to 66 min.", "r²SCAN single point, 5 runs (16 atoms): from 43 s (96 k-points) to 2.5 min (176 k-points) on 4 vCPUs (Intel Xeon), summing to 7.1 min.", "r²SCAN single point with band energies (80 atoms, 12 k-points, bands at 14 k-points, cell with vacuum): 4.8 min on 16 vCPUs (Intel Xeon).", "r²SCAN single point with band energies (16 atoms, 4×4×4 k-mesh, bands at 1 k-point): 16 s on 4 vCPUs (Intel Xeon).", "HSE06 single point, 2 runs: 30 s (16 atoms, 4×4×4 k-mesh) and 3.4 min (48 atoms, 6 k-points, cell with vacuum) on 16 vCPUs.", "Together these used 26 vCPU-hours.", "These runs were for 7 cuts of its faces together."]}}